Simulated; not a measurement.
{"formula": "V3Mo2Cr2", "space_group": "C2/m", "property": "magnetic ground state among collinear orders", "method": {"name": "r²SCAN", "program": "dft", "known_error": "On metals of V to Ni other than oxides and halides in our tests, it told rightly whether a magnet has a net moment or is an antiferromagnet in 82 of 96, made strong magnets' net moments 14% too large on average, and gave moments to 13 of 22 that have no magnetic order. Its competing phases and elements may have used any of our builds. Put on one zero, their energies agreed within 0.13 meV per atom in nine of ten, but about one magnetic run in fifty ended in another state."}, "notes": ["The moments are spins alone, and a site's is that within a sphere whose radius is about 0.4 of its atom's shortest bond.", "A label such as V1 counts that element's sites, in the structure's order.", "r²SCAN puts the magnetic metals Cr, Fe and Co too low in energy beside many of their compounds, so one that has been made can seem unstable, most of all where that element is among its competing phases.", "Plain r²SCAN's moments in the antiferromagnetic metals that we tested were about right where the measured ones are large, but 1 to 2 μB too high where those are about 2 μB or less. Plain r²SCAN also gives moments, small or large, to many metals that have no magnetic order."], "caution": "Some of these results are doubtful; see the notes after them.", "values": {"magnetic_order": "antiferromagnetic", "kind_of_order_is_decided_in_this_method": true, "net_moment_μB_per_formula_unit": 0.0, "site_moments_μB": {"V1": [1.11, -1.11], "V2": [0.79, -0.79], "Mo": [0.12, -0.12], "Cr": [1.91, -1.91]}, "list_of_orders": [{"order": "the ground state's order (spins opposed in all of the Cr–Cr pairs at 2.52 Å and all of the V2–V2 pairs at 4.42 Å)", "energy_meV_per_magnetic_atom": -50}, {"order": "spins opposed in all of the Cr–Cr pairs at 2.52 Å and none of the V2–V2 pairs at 4.42 Å", "energy_meV_per_magnetic_atom": -32}, {"order": "no moments", "energy_meV_per_magnetic_atom": 0}]}, "structure": {"cell": {"a": 17.369, "b": 4.239, "c": 2.624, "beta": 94.93}, "sites": [["V", "2a", 0, 0, 0], ["V", "4i", 0.138, 0, 0.4232], ["Mo", "4i", 0.2877, 0, 0.8638], ["Cr", "4i", 0.4318, 0, 0.29]], "relaxed_in": "r²SCAN", "starting_structure": "a calculated one from the Alexandria database"}, "ground_state": {"method": "r²SCAN", "program": "dft", "energy_above_hull_meV_per_atom": 87}, "notes_on_the_results": {"notes": ["By their coarse meshes of k-points, the list's energies can be several meV off.", "Spins are opposed in all of the Cr–Cr pairs at 2.52 Å and in all of the V1–V2 pairs at 2.55 Å.", "This is the lowest state found from 27 collinear starts. The list's distances and energies, per V or Cr atom, are from rougher runs with fewer k-points, on one structure close to the final one. With the two compared states relaxed and with the full k-points, this state lies 25 meV per V or Cr atom below the state without moments.", "By our own fit to the orders' energies, the couplings compete. So a non-collinear order, which this search leaves out, may be lower."]}}